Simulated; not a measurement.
{"formula": "Tl4Sn5S12", "space_group": "P-1", "property": "band gap", "method": {"name": "HSE06, without phonons or spin–orbit coupling, but for the values that name the coupling", "program": "dft", "known_error": "In our tests on 150 semiconductors to which it gave 1 to 4 eV, HSE06 missed the measured gap by 0.3 eV on average, and was up to about 1 eV too narrow in ionic ones."}, "notes": ["HSE06's band edges were sought on its k-mesh, at points where the ground state's bands lie at or near their edges, and where its own levels pointed to a narrower gap. So a place that symmetry doesn't fix is usually taken from those bands, and is only rough.", "The change that spin–orbit coupling makes to the gap is from HSE06 made self-consistent with it.", "Coordinates of k are in the reciprocal axes of the conventional cell."], "values": {"band_gap_eV": 2.08, "gap_type": "indirect", "valence_top_at": "Γ", "conduction_bottom_at": "near k = (0, 0.33, −0.5)", "least_direct_gap_eV": 2.15, "least_direct_gap_at": "near k = (0.01, 0.25, −0.18)", "band_gap_with_spin_orbit_eV": 2.06, "least_direct_gap_with_spin_orbit_eV": 2.13}, "measured": ["Measured: band gap 1.51 eV."], "structure": {"cell": {"a": 7.348, "b": 9.588, "c": 17.067, "alpha": 104.84, "beta": 89.98, "gamma": 112.2}, "sites": [["Tl", "2i", 0.0861, 0.364, 0.3891], ["Tl", "2i", 0.1241, 0.0174, 0.8525], ["Tl", "2i", 0.1906, 0.7286, 0.2946], ["Tl", "2i", 0.3909, 0.0239, 0.1472], ["Sn", "2i", 0.172, 0.069, 0.5859], ["Sn", "2i", 0.1895, 0.63, 0.9465], ["Sn", "2i", 0.3133, 0.3786, 0.0589], ["Sn", "2i", 0.3872, 0.5345, 0.7281], ["Sn", "2i", 0.4805, 0.1764, 0.4069], ["S", "2i", 0.0269, 0.8177, 0.4772], ["S", "2i", 0.0339, 0.827, 0.984], ["S", "2i", 0.1638, 0.5895, 0.0933], ["S", "2i", 0.1646, 0.0594, 0.3294], ["S", "2i", 0.1939, 0.6685, 0.8016], ["S", "2i", 0.2316, 0.2634, 0.7244], ["S", "2i", 0.2826, 0.3435, 0.2038], ["S", "2i", 0.3113, 0.9342, 0.6724], ["S", "2i", 0.3291, 0.4158, 0.9123], ["S", "2i", 0.3815, 0.5459, 0.5886], ["S", "2i", 0.4582, 0.173, 0.0094], ["S", "2i", 0.4892, 0.7952, 0.4503]], "relaxed_in": "r²SCAN+rVV10", "starting_structure": "a measured one from the Crystallography Open Database"}, "ground_state": {"method": "r²SCAN+rVV10", "program": "dft", "energy_above_hull_meV_per_atom": 15, "band_gap_eV": 1.53, "band_gap_with_spin_orbit_eV": 1.52, "magnetic_order": "none"}, "notes_on_the_results": {"notes": ["At their nearest, the two edges' k-points lie 0.27 Å⁻¹ apart."]}, "run_times": {"this_property": ["HSE06 single point with band energies, 2 runs (42 atoms, 6 k-points): 29 s (bands at 2 k-points) and 58 s (bands at 8 k-points) on 32 vCPUs (AMD EPYC).", "HSE06+SOC single point with band energies (42 atoms, 6 k-points, bands at 2 k-points): 5.2 min on 32 vCPUs (AMD EPYC).", "Together these used 3.6 vCPU-hours."]}}